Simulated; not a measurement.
{"formula": "La2Pd9Sb3", "space_group": "Cmcm", "property": "orbital make-up of the electronic states", "method": {"name": "r²SCAN, with Löwdin's projections of the states", "program": "our DFT code", "known_error": "In our tests on 61 crystals, our DFT code and VASP agreed within 0.05 eV on a centre and 1 point on a share nine times in ten, but another choice of orbitals often changes a share by 10 to 60% of itself, and typically moves a centre by 0.1 eV, or by 0.3 for an early metal's d and 0.7 for a metal's p."}, "notes": ["Our DFT code projects the states on free atoms' orbitals, made orthogonal by Löwdin's method, and our own script averages over energy, so counts and shares are approximate.", "A shell's centre is the mean energy of the middle 80% of its filled states, over all its element's atoms, and its marks are the means around their 10% and 90% points. Its count includes its share of the bonds, so a formally empty shell has one too.", "Energies are from the Fermi level, and states are counted down to −12 eV, or −17 for La 5d, Sb 5s and Sb 5p. A shell may have gaps between its marks, so its centre is a mean and needn't be a level. Weight in a distant band can pull a mark far out, and the centre too.", "Densities of states are of both spins, and are converged to about 5%, except beside narrow peaks and in dips. Those at the Fermi level are averaged over about 0.1 eV, so beside a steep edge they take in its tail.", "The rest of the states lies in shells that aren't named, such as most elements' outer s, or in no orbital, as between the atoms. Most metals' empty p shells aren't projected on, so their neighbours' counts and shares take in part of that weight.", "The d shell of La is wide enough to take in part of the neighbours' states, so its weight in the filled states and at the Fermi level can be too high.", "The f shell of La is empty in the free atom, so its count is mixed in from other states, and its weight in the filled states and at the Fermi level depends much on the projection.", "These states are calculated without spin–orbit coupling, which would split Sb 5p."], "values": {"filled_shells": {"La 5d": {"electrons_per_atom": 2.0, "centre_eV": -2.88, "lower_mark_eV": -6.8, "upper_mark_eV": -0.4}, "La 4f": {"electrons_per_atom": 0.2, "centre_eV": -2.33, "lower_mark_eV": -4.5, "upper_mark_eV": -0.4}, "Pd 4d": {"electrons_per_atom": 9.4, "centre_eV": -3.01, "lower_mark_eV": -4.7, "upper_mark_eV": -1.5}, "Sb 5s": {"electrons_per_atom": 1.5, "centre_eV": -10.38, "lower_mark_eV": -11.0, "upper_mark_eV": -4.5}, "Sb 5p": {"electrons_per_atom": 3.4, "centre_eV": -4.06, "lower_mark_eV": -5.9, "upper_mark_eV": -0.6}}, "states_at_the_fermi_level_per_eV_per_atom": 0.45, "mean_states_per_eV_per_atom_in_ranges_from_the_fermi_level": {"−1.5 to 0 eV": 0.59, "−0.3 to 0 eV": 0.49, "0 to 0.3 eV": 0.4, "0 to 1.5 eV": 0.41}, "shares_at_the_fermi_level_percent": {"Pd 4d": 40, "Sb 5p": 22, "La 5d": 17, "Sb 5s": 3, "La 4f": 2, "the rest": 17}, "states_at_the_fermi_level_per_eV_per_atom_of_its_element": {"La 5d": 0.53, "La 4f": 0.055, "Pd 4d": 0.28, "Sb 5s": 0.059, "Sb 5p": 0.45}}, "structure": {"cell": {"a": 13.918, "b": 8.123, "c": 9.419}, "sites": [["La", "8g", 0.1548, 0.1735, 0.25], ["Pd", "4c", 0, 0.8542, 0.25], ["Pd", "8f", 0, 0.3333, 0.0247], ["Pd", "8g", 0.0975, 0.5413, 0.25], ["Pd", "16h", 0.1703, 0.1724, 0.5842], ["Sb", "4a", 0, 0, 0], ["Sb", "8e", 0.323, 0, 0]], "relaxed_in": "r²SCAN", "starting_structure": "a calculated one from the Alexandria database"}, "ground_state": {"method": "r²SCAN", "program": "our DFT code", "energy_above_hull_meV_per_atom": 0, "magnetic_order": "none"}, "notes_on_the_results": {"notes": ["Within 1.5 eV of the Fermi level the density of states, per eV and atom and averaged over about 0.1 eV, is highest (0.86) at the lower end of that range. Within 1.5 eV of the Fermi level it is lowest (0.23) at the upper end of that range."]}, "run_times": {"this_property": ["Our DFT code, r²SCAN single point with density of states (28 atoms, 100 k-points, 700-point k-mesh for the density of states): 6.0 min on 16 vCPUs (Intel Xeon)."]}}